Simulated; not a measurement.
{"formula": "CaI2·2H2O", "space_group": "C2/m", "property": "phonon spectrum", "method": {"name": "harmonic phonons by finite displacements in r²SCAN+rVV10", "program": "The DFT code for the forces and phonopy 4.13 for the interpolation, with our own scripts for the force constants and sums", "known_error": "In our tests of r²SCAN on insulators without moments, the highest optical frequency at Γ, without any longitudinal shift, was typically 1.3% from the measured one (91 crystals) and the entropy at 298 K 1.2% (62), with nine in ten within about 6 and 4%, but one soft polar mode was 30% too low."}, "notes": ["The force constants are from frozen waves at 9 distinct wavevectors, on a superlattice that is at least 14 Å across.", "The LO–TO splitting is from Born charges and ε∞ found by perturbation theory with r²SCAN.", "The optical frequencies at Γ are without the shift of the longitudinal modes.", "The sums over the modes are given whether or not the crystal survives to each temperature, and leave out anharmonicity and thermal expansion.", "An instability between the calculated wavevectors could be missed, as could a weak one to a uniform strain.", "The Debye temperature is that of a Debye spectrum with the same mean frequency, and can lie far from the usual one, which rests on the sound waves.", "The dispersion's lines are in the reciprocal axes of the conventional cell, and run from Γ up to the wave that doubles the primitive cell. A point with * is interpolated, which is least sure for the lowest branches, and can make a real mode imaginary. At ζ = 0 the longitudinal modes have their shift for that direction.", "Wavevectors q are in the reciprocal axes of the conventional cell.", "The values leave out spin–orbit coupling.", "The remaining notes are on the crystal's structure and ground state.", "The gap in r²SCAN+rVV10 is typically 20 to 30% too narrow, by our tests.", "With spin–orbit coupling a gap in r²SCAN+rVV10 is usually too narrow, so it needn't be nearer the real one than the gap without."], "structure": {"cell": {"a": 8.577, "b": 9.366, "c": 4.432, "beta": 97.47}, "sites": [["Ca", "2a", 0, 0, 0], ["O", "4g", 0, 0.2458, 0], ["H", "8j", 0.0679, 0.3085, 0.1341], ["I", "4i", 0.2598, 0, 0.5565]], "relaxed_in": "r²SCAN+rVV10", "starting_structure": "a calculated one, made by putting other elements into a structure from the Materials Project or the Crystallography Open Database and relaxing it with the learned potential PET-OMat"}, "values": {"has_imaginary_modes": false, "highest_frequency_cm-1": 3655, "optical_frequencies_at_gamma_cm-1": [24, 70, 85, 92, 92, 98, 131, 135, 158, 187, 323, 350, 384, 395, 395, 400, 491, 500, 1613, 1627, 3549, 3552, 3598, 3613], "highest_longitudinal_frequency_at_gamma_cm-1": 3655, "frequencies_at_zone_boundary_cm-1": {"q = (1/2, 1/2, 0)": [19, 30, 45, 49, 65, 81, 89, 90, 96, 127, 140, 156, 202, 320, 358, 372, 392, 397, 425, 493, 502, 1617, 1626, 3556, 3556, 3598, 3632], "q = (1, 0, 0)": [21, 35, 37, 55, 69, 84, 87, 93, 97, 128, 128, 156, 189, 317, 358, 368, 386, 388, 425, 479, 515, 1615, 1634, 3554, 3577, 3598, 3619], "q = (1, 0, 1/2)": [26, 37, 37, 51, 72, 88, 89, 90, 93, 131, 134, 160, 195, 303, 319, 354, 394, 406, 441, 494, 508, 1612, 1626, 3550, 3562, 3599, 3615], "q = (1/2, 1/2, 1/2)": [35, 42, 43, 55, 78, 83, 90, 90, 96, 125, 135, 158, 194, 319, 322, 329, 381, 436, 437, 498, 499, 1615, 1623, 3552, 3561, 3598, 3614], "q = (0, 0, 1/2)": [36, 37, 48, 69, 70, 84, 89, 91, 93, 123, 130, 159, 199, 305, 320, 352, 380, 423, 448, 490, 511, 1613, 1624, 3550, 3561, 3599, 3622]}, "dispersion_cm-1": {"(ζ, 0, 0)": {"ζ = 0": [0, 0, 0, 24, 70, 85, 92, 92, 98, 131, 140, 158, 215, 323, 350, 395, 395, 400, 420, 491, 507, 1613, 1627, 3549, 3552, 3598, 3641], "ζ = 1/2*": [25, 25, 42, 48, 64, 80, 87, 89, 96, 128, 137, 156, 205, 320, 356, 374, 391, 394, 427, 487, 509, 1613, 1629, 3550, 3560, 3600, 3633], "ζ = 1": [21, 35, 37, 55, 69, 84, 87, 93, 97, 128, 128, 156, 189, 317, 358, 368, 386, 388, 425, 479, 515, 1615, 1634, 3554, 3577, 3598, 3619]}, "(0, ζ, 0)": {"ζ = 0": [0, 0, 0, 24, 70, 85, 92, 92, 118, 131, 135, 158, 187, 323, 353, 384, 395, 400, 403, 491, 500, 1622, 1627, 3552, 3579, 3598, 3613], "ζ = 1/2*": [15, 27, 32, 47, 67, 86, 86, 92, 110, 129, 135, 157, 188, 319, 356, 371, 394, 396, 417, 489, 505, 1619, 1629, 3552, 3578, 3595, 3619], "ζ = 1": [21, 35, 37, 55, 69, 84, 87, 93, 97, 128, 128, 156, 189, 317, 358, 368, 386, 388, 425, 479, 515, 1615, 1634, 3554, 3577, 3598, 3619]}, "(0, 0, ζ)": {"ζ = 0": [0, 0, 0, 24, 70, 85, 92, 92, 98, 131, 135, 184, 197, 323, 350, 395, 395, 400, 406, 491, 517, 1613, 1627, 3549, 3552, 3598, 3635], "ζ = 1/4*": [20, 30, 31, 56, 72, 84, 85, 93, 93, 126, 136, 169, 198, 321, 322, 371, 383, 418, 432, 492, 510, 1612, 1626, 3548, 3558, 3600, 3627], "ζ = 1/2": [36, 37, 48, 69, 70, 84, 89, 91, 93, 123, 130, 159, 199, 305, 320, 352, 380, 423, 448, 490, 511, 1613, 1624, 3550, 3561, 3599, 3622]}}, "density_of_states": {"bin_width_cm-1": 200, "percent_of_modes": [48, 16, 14, 0, 0, 0, 0, 0, 7, 0, 0, 0, 0, 0, 0, 0, 0, 11, 4]}, "mean_frequency_cm-1": 815, "mean_frequency_by_element_cm-1": {"Ca": 180, "O": 349, "H": 1584, "I": 64}, "debye_temperature_of_the_mean_frequency_K": 1564, "widest_gap_cm-1": 1914, "branch_groups": [{"branches": 11, "range_cm-1": [0, 140], "kinetic_energy_percent": {"I": 52, "O": 35}}, {"branches": 2, "range_cm-1": [156, 216], "kinetic_energy_percent": {"Ca": 85, "I": 12}}, {"branches": 6, "range_cm-1": [303, 457], "kinetic_energy_percent": {"H": 66, "O": 27}}, {"branches": 2, "range_cm-1": [479, 517], "kinetic_energy_percent": {"H": 90}}, {"branches": 2, "range_cm-1": [1612, 1634], "kinetic_energy_percent": {"H": 93}}, {"branches": 2, "range_cm-1": [3548, 3579], "kinetic_energy_percent": {"H": 96}}, {"branches": 1, "range_cm-1": [3595, 3600], "kinetic_energy_percent": {"H": 92}}, {"branches": 1, "range_cm-1": [3613, 3655], "kinetic_energy_percent": {"H": 93}}], "zero_point_energy_meV_per_atom": 151.6, "vibrational_free_energy_meV_per_atom": {"50 K": 151, "100 K": 146, "200 K": 129, "298 K": 104, "600 K": -4, "1000 K": -194}, "vibrational_entropy_J_per_K_mol_atoms": {"50 K": 5.5, "100 K": 11.7, "200 K": 20.9, "298 K": 27.4, "600 K": 40.3, "1000 K": 50.6}, "isochoric_heat_capacity_J_per_K_mol_atoms": {"50 K": 7.1, "100 K": 11.0, "200 K": 15.3, "298 K": 17.2, "600 K": 19.4, "1000 K": 20.9}, "isochoric_specific_heat_at_298_K_J_per_g_K": 0.47, "mean_on_site_force_constant_N_per_m": {"Ca": 100, "O": 564, "H": 269, "I": 41}, "rms_displacement_along_one_axis_at_298_K_Å": {"Ca": 0.171, "O": 0.236, "H": 0.291, "I": 0.188}, "rms_displacement_along_one_axis_at_0_K_Å": {"Ca": 0.06, "O": 0.093, "H": 0.178, "I": 0.053}, "rms_displacement_by_axis_at_298_K_Å": {"Ca": {"a": 0.174, "b": 0.184, "c": 0.158}, "O": {"a": 0.262, "b": 0.185, "c": 0.264}, "H": {"a": 0.32, "b": 0.235, "c": 0.323}, "I": {"a": 0.162, "b": 0.227, "c": 0.171}}}, "ground_state": {"method": "r²SCAN+rVV10", "program": "dft", "energy_above_hull_meV_per_atom": 3, "magnetic_order": "none"}, "notes_on_the_results": {"notes": ["The zone's boundary is listed only where a wave doubles the cell. The softest mode there has 79% of its kinetic energy on I and 13% on Ca."]}, "run_times": {"this_property": ["r²SCAN+rVV10 single point, 19 runs (9 atoms, 64 k-points): 13 to 26 s each on 4 vCPUs (Intel Xeon), summing to 5.7 min.", "r²SCAN+rVV10 single point, 87 runs: from 4 s (18 atoms, 32 k-points) to 34 s (36 atoms, 16 k-points) on 16 vCPUs, summing to 19 min.", "r²SCAN DFPT permittivity and Born charges with their ground state (9 atoms, 54 k-points, further k-points of its own for the field's response): 11 s on 16 vCPUs (Intel Xeon).", "phonopy, phonon spectrum and thermal properties from given force constants (9 atoms): 4 s on 4 vCPUs (AMD EPYC).", "phonopy, phonon density of states from given force constants (9 atoms): 3 s on 4 vCPUs (AMD EPYC).", "phonopy, phonon dispersion from given force constants (9 atoms): 2 s on 4 vCPUs (AMD EPYC).", "Together these used 5.4 vCPU-hours."]}}